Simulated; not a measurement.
{"series": "Crystals in P6_3mc with 2 Au, 2 Ge and 2 X in the primitive cell: Hall coefficients", "what_changes": "the element X, and at times its site or the structure's type", "about": "These values are gathered from the members' own records, and the series may have further members that aren't given here. A pair of members is compared in the methods that have both. The methods disagree on it if two put it in opposite orders, each by more than any stated margin, and it's otherwise too close to tell if one is within that margin. Signs are counted likewise. A percentage is null where the mean size is within the margin. Agreement between methods doesn't show that they're right.", "quantities": [{"quantity": "the mean weak-field Hall coefficient at 295 K, for equal mean free paths, in 1e-10 m³/C", "methods_and_checks": ["Plane-wave PAW DFT, on perfect crystals at zero pressure, some of which may really be disordered, or stable only at another pressure or temperature. The main method is r²SCAN. Every method takes the main one's 0 K lattice. The transport is semiclassical, and the scattering isn't calculated: all states are assumed to have equal paths. The mean is a third of the Hall tensor's trace, and is negative for electrons. Our Hall coefficients missed their lab check, which was fixed beforehand for equal paths. In 15 nonmagnetic compounds at room temperature, two of them silicides and none an aluminide, the main method's differed from the measured ones by a median 59%, with one sign wrong, and 5 of 14 elements' signs were wrong too. For equal times the compounds' differed by 57%, with no sign wrong. With the phonons' own scattering they differed by 39%, with no sign wrong, in the 14 that gave a value. Most of the measurements are of films or were read off figures, and three doubtful ones were left out. Other studies of three of our worst misses, which we looked for only afterwards, differ from those used by up to tenfold and lie nearer to ours, so these figures may overstate our errors up to twofold."], "members": [{"member": "ScAuGe (P6_3mc)", "note": "In r²SCAN, HSE06 and r²SCAN with spin–orbit coupling its Fermi surface is small, so a slight shift of its bands or slight doping could change these values greatly. For a field along at least one axis, the Hall coefficient's sign depends on the scattering. In r²SCAN its bands' parts of the mean Hall coefficient for equal paths nearly cancel, so unequal scattering could change even its sign.", "r²SCAN": 29.4, "PBEsol": 4.58, "LAK": 25.5, "HSE06": -11.6, "r²SCAN with spin–orbit coupling": 36.2}, {"member": "YAuGe (P6_3mc)", "note": "In HSE06 its Fermi surface is small, so a slight shift of its bands or slight doping could change these values greatly. The mean Hall coefficient's sign depends on the scattering: r²SCAN's for equal paths is the opposite of that for equal times, and so may be wrong. In r²SCAN its bands' parts of the mean Hall coefficient for equal paths nearly cancel, so unequal scattering could change even its sign. In r²SCAN its ρλ differs 2.6-fold between directions, so a polycrystal's Hall coefficient can lie far from this mean.", "r²SCAN": -36.7, "PBEsol": -35.1, "LAK": -17.5, "HSE06": -53.8, "r²SCAN with spin–orbit coupling": -31.5}, {"member": "LaAuGe (P6_3mc)", "note": "The mean Hall coefficient's sign depends on the scattering: r²SCAN's for equal paths is the opposite of that for equal times, and so may be wrong. In r²SCAN its bands' parts of the mean Hall coefficient for equal paths nearly cancel, so unequal scattering could change even its sign. In r²SCAN its ρλ differs 2.6-fold between directions, so a polycrystal's Hall coefficient can lie far from this mean.", "r²SCAN": -10.6, "PBEsol": -8.63, "LAK": -11.2, "HSE06": -10.5, "r²SCAN with spin–orbit coupling": -11.1}, {"member": "LuAuGe (P6_3mc)", "note": "The mean Hall coefficient's sign depends on the scattering: r²SCAN's for equal paths is the opposite of that for equal times, and so may be wrong.", "r²SCAN": -62.3, "PBEsol": -48.7, "LAK": -55.5, "HSE06": -49.1, "r²SCAN with spin–orbit coupling": -74.4}], "agreement": {"margin": 0.05, "all methods": {"on_each_member's_sign": {"agree": 3, "disagree": 1}, "on_each_pair's_order": {"agree": 4, "disagree": 2}}, "PBEsol against r²SCAN": {"on_each_member's_sign": {"agree": 4, "disagree": 0}, "on_each_pair's_order": {"agree": 6, "disagree": 0}, "mean_difference": -1.91, "mean_absolute_difference_as_percent_of_the_mean_size": 30.2, "mean_absolute_difference_in_changes_between_members_as_percent_of_their_mean_size": 38.4}, "LAK against r²SCAN": {"on_each_member's_sign": {"agree": 4, "disagree": 0}, "on_each_pair's_order": {"agree": 6, "disagree": 0}, "mean_difference": 5.38, "mean_absolute_difference_as_percent_of_the_mean_size": 21.9, "mean_absolute_difference_in_changes_between_members_as_percent_of_their_mean_size": 25.5}, "HSE06 against r²SCAN": {"on_each_member's_sign": {"agree": 3, "disagree": 1}, "on_each_pair's_order": {"agree": 4, "disagree": 2}, "mean_difference": -11.2, "mean_absolute_difference_as_percent_of_the_mean_size": 51.4, "mean_absolute_difference_in_changes_between_members_as_percent_of_their_mean_size": 59.7}, "r²SCAN with spin–orbit coupling against r²SCAN": {"on_each_member's_sign": {"agree": 4, "disagree": 0}, "on_each_pair's_order": {"agree": 6, "disagree": 0}, "mean_difference": -0.15, "mean_absolute_difference_as_percent_of_the_mean_size": 17.7, "mean_absolute_difference_in_changes_between_members_as_percent_of_their_mean_size": 20.7}}}, {"quantity": "the mean weak-field Hall coefficient at 295 K, for equal relaxation times, in 1e-10 m³/C", "methods_and_checks": ["Plane-wave PAW DFT, on perfect crystals at zero pressure, some of which may really be disordered, or stable only at another pressure or temperature. The main method is r²SCAN. Every method takes the main one's 0 K lattice. The transport is semiclassical, and the scattering isn't calculated: all states are assumed to have equal times. The mean is a third of the Hall tensor's trace, and is negative for electrons. Our Hall coefficients missed their lab check, which was fixed beforehand for equal paths. In 15 nonmagnetic compounds at room temperature, two of them silicides and none an aluminide, the main method's differed from the measured ones by a median 59%, with one sign wrong, and 5 of 14 elements' signs were wrong too. For equal times the compounds' differed by 57%, with no sign wrong. With the phonons' own scattering they differed by 39%, with no sign wrong, in the 14 that gave a value. Most of the measurements are of films or were read off figures, and three doubtful ones were left out. Other studies of three of our worst misses, which we looked for only afterwards, differ from those used by up to tenfold and lie nearer to ours, so these figures may overstate our errors up to twofold."], "members": [{"member": "ScAuGe (P6_3mc)", "note": "In r²SCAN, HSE06 and r²SCAN with spin–orbit coupling its Fermi surface is small, so a slight shift of its bands or slight doping could change these values greatly. For a field along at least one axis, the Hall coefficient's sign depends on the scattering. In r²SCAN its bands' parts of the mean Hall coefficient for equal paths nearly cancel, so unequal scattering could change even its sign.", "r²SCAN": 232.0, "PBEsol": 132.0, "LAK": 230.0, "HSE06": 292.0, "r²SCAN with spin–orbit coupling": 241.0}, {"member": "YAuGe (P6_3mc)", "note": "In HSE06 its Fermi surface is small, so a slight shift of its bands or slight doping could change these values greatly. The mean Hall coefficient's sign depends on the scattering: r²SCAN's for equal paths is the opposite of that for equal times, and so may be wrong. In r²SCAN its bands' parts of the mean Hall coefficient for equal paths nearly cancel, so unequal scattering could change even its sign. In r²SCAN its ρλ differs 2.6-fold between directions, so a polycrystal's Hall coefficient can lie far from this mean.", "r²SCAN": 197.0, "PBEsol": 108.0, "LAK": 239.0, "HSE06": 256.0, "r²SCAN with spin–orbit coupling": 187.0}, {"member": "LaAuGe (P6_3mc)", "note": "The mean Hall coefficient's sign depends on the scattering: r²SCAN's for equal paths is the opposite of that for equal times, and so may be wrong. In r²SCAN its bands' parts of the mean Hall coefficient for equal paths nearly cancel, so unequal scattering could change even its sign. In r²SCAN its ρλ differs 2.6-fold between directions, so a polycrystal's Hall coefficient can lie far from this mean.", "r²SCAN": 80.7, "PBEsol": 64.1, "LAK": 108.0, "HSE06": 104.0, "r²SCAN with spin–orbit coupling": 73.2}, {"member": "LuAuGe (P6_3mc)", "note": "The mean Hall coefficient's sign depends on the scattering: r²SCAN's for equal paths is the opposite of that for equal times, and so may be wrong.", "r²SCAN": 135.0, "PBEsol": 60.6, "LAK": 159.0, "HSE06": 166.0, "r²SCAN with spin–orbit coupling": 156.0}], "agreement": {"margin": 0.05, "all methods": {"on_each_member's_sign": {"agree": 4, "disagree": 0}, "on_each_pair's_order": {"agree": 4, "disagree": 2}}, "PBEsol against r²SCAN": {"on_each_member's_sign": {"agree": 4, "disagree": 0}, "on_each_pair's_order": {"agree": 5, "disagree": 1}, "mean_difference": -70.0, "mean_absolute_difference_as_percent_of_the_mean_size": 43.4, "mean_absolute_difference_in_changes_between_members_as_percent_of_their_mean_size": 51.3}, "LAK against r²SCAN": {"on_each_member's_sign": {"agree": 4, "disagree": 0}, "on_each_pair's_order": {"agree": 5, "disagree": 1}, "mean_difference": 22.8, "mean_absolute_difference_as_percent_of_the_mean_size": 14.8, "mean_absolute_difference_in_changes_between_members_as_percent_of_their_mean_size": 26.2}, "HSE06 against r²SCAN": {"on_each_member's_sign": {"agree": 4, "disagree": 0}, "on_each_pair's_order": {"agree": 6, "disagree": 0}, "mean_difference": 43.3, "mean_absolute_difference_as_percent_of_the_mean_size": 26.9, "mean_absolute_difference_in_changes_between_members_as_percent_of_their_mean_size": 26.8}, "r²SCAN with spin–orbit coupling against r²SCAN": {"on_each_member's_sign": {"agree": 4, "disagree": 0}, "on_each_pair's_order": {"agree": 6, "disagree": 0}, "mean_difference": 3.12, "mean_absolute_difference_as_percent_of_the_mean_size": 7.4, "mean_absolute_difference_in_changes_between_members_as_percent_of_their_mean_size": 21.2}}}, {"quantity": "the transverse magnetoresistance at 295 K, in 10 T and for a path of 10 nm, in %", "methods_and_checks": ["Plane-wave PAW DFT, on perfect crystals at zero pressure, some of which may really be disordered, or stable only at another pressure or temperature. The main method is r²SCAN. Every method takes the main one's 0 K lattice. The transport is semiclassical, and the scattering isn't calculated: all states are assumed to have equal paths. It's a mean over three axes at right angles, and has no lab check."], "members": [{"member": "ScAuGe (P6_3mc)", "note": "In r²SCAN, HSE06 and r²SCAN with spin–orbit coupling its Fermi surface is small, so a slight shift of its bands or slight doping could change these values greatly.", "r²SCAN": 1.3, "PBEsol": 1.3, "LAK": 1.3, "HSE06": 1.9, "r²SCAN with spin–orbit coupling": 1.3}, {"member": "YAuGe (P6_3mc)", "note": "In HSE06 its Fermi surface is small, so a slight shift of its bands or slight doping could change these values greatly.", "r²SCAN": 3.1, "PBEsol": 2.5, "LAK": 2.6, "HSE06": 3.0, "r²SCAN with spin–orbit coupling": 3.0}, {"member": "LaAuGe (P6_3mc)", "r²SCAN": 1.2, "PBEsol": 1.3, "LAK": 1.4, "HSE06": 1.4, "r²SCAN with spin–orbit coupling": 1.2}, {"member": "LuAuGe (P6_3mc)", "r²SCAN": 2.9, "PBEsol": 2.6, "LAK": 2.8, "HSE06": 2.5, "r²SCAN with spin–orbit coupling": 3.2}], "agreement": {"margin": 0.01, "all methods": {"on_each_member's_sign": {"agree": 4, "disagree": 0}, "on_each_pair's_order": {"agree": 4, "disagree": 2}}, "PBEsol against r²SCAN": {"on_each_member's_sign": {"agree": 4, "disagree": 0}, "on_each_pair's_order": {"agree": 4, "disagree": 1, "too_close_to_tell": 1}, "mean_difference": -0.2, "mean_absolute_difference_as_percent_of_the_mean_size": 11.8, "mean_absolute_difference_in_changes_between_members_as_percent_of_their_mean_size": 32.9}, "LAK against r²SCAN": {"on_each_member's_sign": {"agree": 4, "disagree": 0}, "on_each_pair's_order": {"agree": 4, "disagree": 2}, "mean_difference": -0.1, "mean_absolute_difference_as_percent_of_the_mean_size": 9.4, "mean_absolute_difference_in_changes_between_members_as_percent_of_their_mean_size": 30.1}, "HSE06 against r²SCAN": {"on_each_member's_sign": {"agree": 4, "disagree": 0}, "on_each_pair's_order": {"agree": 6, "disagree": 0}, "mean_difference": 0.075, "mean_absolute_difference_as_percent_of_the_mean_size": 15.3, "mean_absolute_difference_in_changes_between_members_as_percent_of_their_mean_size": 45.2}, "r²SCAN with spin–orbit coupling against r²SCAN": {"on_each_member's_sign": {"agree": 4, "disagree": 0}, "on_each_pair's_order": {"agree": 5, "disagree": 1}, "mean_difference": 0.05, "mean_absolute_difference_as_percent_of_the_mean_size": 4.7, "mean_absolute_difference_in_changes_between_members_as_percent_of_their_mean_size": 16.4}}}]}